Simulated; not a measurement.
{"material": "amorphous Sc₀.₉Zr₀.₁O₁.₅₅ on 4H-SiC", "family": "amorphous insulators on GaN and silicon carbide", "design": {"channel": "4H-SiC", "host": "Sc", "guest": "Zr", "share": 0.1, "nitrogen": 0}, "what": "one periodic stack of amorphous Sc₀.₉Zr₀.₁O₁.₅₅ and 4H-SiC(0001), with two interfaces", "formula": "Sc36Zr4C120H24O74Si120", "method": "Quenched from the melt with the learned potential PET-MAD, and partly relaxed in r²SCAN with the channel's inner planes held. The barriers use this stack's line-up, HSE06 edges for the channel, and dielectric-dependent PBE0 edges for the vibrating glass. The channel is two mirrored halves, whose backs are capped with hydrogen and face each other across a gap.", "check_against_measurements": {"summary": "Barriers for holes were compared with 18 photoemission values from three groups, mostly of simple oxides on GaN. A change of insulator within one group's values was 0.63 eV off, against 1.03 eV for predicting no change, but among the metal oxides alone it was hardly better than predicting no change. Barriers for electrons failed the same check (1.6 eV off, no better than no change), and oxynitrides, the interface's own dipole and the other properties are unchecked.", "properties": {"barrier for holes": {"bar": "missed, with an error in a change of 0.63 eV, where 0.5 was allowed and predicting no change gives 1.03", "least_change_taken_as_resolved": "0.65 eV"}}, "failed": {"barrier for electrons": "an error in a change of 1.63 eV, against a bar of 0.50 and 1.60 for predicting no change"}}, "known_limit": "Against 12 measured cases on GaN and SiC, ten of this method's conduction edges were within about 0.8 eV, as often high as low. MgO's was about 3 eV too low, and that of an oxide of Al and Ti 1.5 eV too high. So a change in the barrier for electrons between insulators was no better than predicting none.", "caveats": ["By our own rule, a cell is partly crystallised if its cations' strongest Bragg peak is over half a perfect crystal's. Glassy ones have 0.15 to 0.4 of it, and some lie between.", "The hybrid's gaps of these glasses can miss those of real films by about 2 eV either way. Silica's is 9.9 eV against a measured 8.9 (Afanas'ev and Stesmans, 2000), and MgO's barriers on GaN are 2.3 eV for holes and 0.1 for electrons, against a measured 1.2 and 2.8 (Supardan and colleagues, 2019)."], "quench_ps": 13.8, "partly_crystallised": false, "strongest_bragg_peak_of_the_cations": 0.429, "barriers_ev": {"electrons": 1.419, "holes": 1.268}, "r2scan_gap_at_one_k_point_ev": 2.255, "largest_force_left_ev_angstrom": 0.046, "structure_from_learned_potential": {"lattice_angstrom": [[9.228, 5.328, 0.0], [-9.228, 5.328, 0.0], [0.0, 0.0, 46.245]], "sites_fractional": [["Si", 0.0063, 0.5064, 0.5927], ["Si", 0.1691, 0.839, 0.5918], ["Si", 0.0027, 0.006, 0.5924], ["Si", 0.1698, 0.3389, 0.5928], ["Si", 0.3365, 0.6727, 0.5912], ["Si", 0.3352, 0.172, 0.5934], ["Si", 0.5039, 0.5055, 0.5922], ["Si", 0.6718, 0.8376, 0.593], ["Si", 0.5018, 0.0044, 0.5931], ["Si", 0.6695, 0.3357, 0.5926], ["Si", 0.8372, 0.6704, 0.5927], ["Si", 0.8321, 0.1694, 0.5935], ["C", 0.1698, 0.6723, 0.5783], ["C", 0.3355, 0.0054, 0.5794], ["C", 0.1691, 0.1712, 0.5793], ["C", 0.3366, 0.5042, 0.5789], ["C", 0.5048, 0.8384, 0.5793], ["C", 0.5028, 0.3373, 0.5796], ["C", 0.6704, 0.6702, 0.5792], ["C", 0.8361, 0.0049, 0.5793], ["C", 0.6681, 0.1703, 0.5789], ["C", 0.8361, 0.5031, 0.5795], ["C", 0.0011, 0.8378, 0.5791], ["C", 0.0013, 0.3361, 0.58], ["Si", 0.167, 0.6676, 0.5378], ["Si", 0.3338, 0.0011, 0.5384], ["Si", 0.167, 0.1673, 0.5383], ["Si", 0.3338, 0.5005, 0.538], ["Si", 0.5011, 0.8345, 0.5383], ["Si", 0.5004, 0.3337, 0.5383], ["Si", 0.6673, 0.6672, 0.5382], ["Si", 0.8337, 0.001, 0.5383], ["Si", 0.6669, 0.1673, 0.5382], ["Si", 0.8336, 0.5003, 0.5383], ["Si", 0.9999, 0.834, 0.5381], ["Si", 0.9999, 0.3334, 0.5386], ["C", 0.1667, 0.5, 0.5246], ["C", 0.3333, 0.8333, 0.5246], ["C", 0.1667, 1.0, 0.5246], ["C", 0.3333, 0.3333, 0.5246], ["C", 0.5, 0.6667, 0.5246], ["C", 0.5, 0.1667, 0.5246], ["C", 0.6667, 0.5, 0.5246], ["C", 0.8333, 0.8333, 0.5246], ["C", 0.6667, 1.0, 0.5246], ["C", 0.8333, 0.3333, 0.5246], ["C", 0.0, 0.6667, 0.5246], ["C", 0.0, 0.1667, 0.5246], ["Si", 0.1667, 0.5, 0.4837], ["Si", 0.3333, 0.8333, 0.4837], ["Si", 0.1667, 1.0, 0.4837], ["Si", 0.3333, 0.3333, 0.4837], ["Si", 0.5, 0.6667, 0.4837], ["Si", 0.5, 0.1667, 0.4837], ["Si", 0.6667, 0.5, 0.4837], ["Si", 0.8333, 0.8333, 0.4837], ["Si", 0.6667, 1.0, 0.4837], ["Si", 0.8333, 0.3333, 0.4837], ["Si", 0.0, 0.6667, 0.4837], ["Si", 0.0, 0.1667, 0.4837], ["C", 0.1667, 0.6667, 0.4701], ["C", 0.3333, 0.0, 0.4701], ["C", 0.1667, 0.1667, 0.4701], ["C", 0.3333, 0.5, 0.4701], ["C", 0.5, 0.8333, 0.4701], ["C", 0.5, 0.3333, 0.4701], ["C", 0.6667, 0.6667, 0.4701], ["C", 0.8333, 0.0, 0.4701], ["C", 0.6667, 0.1667, 0.4701], ["C", 0.8333, 0.5, 0.4701], ["C", 0.0, 0.8333, 0.4701], ["C", 0.0, 0.3333, 0.4701], ["Si", 0.1667, 0.6667, 0.4292], ["Si", 0.3333, 0.0, 0.4292], ["Si", 0.1667, 0.1667, 0.4292], ["Si", 0.3333, 0.5, 0.4292], ["Si", 0.5, 0.8333, 0.4292], ["Si", 0.5, 0.3333, 0.4292], ["Si", 0.6667, 0.6667, 0.4292], ["Si", 0.8333, 0.0, 0.4292], ["Si", 0.6667, 0.1667, 0.4292], ["Si", 0.8333, 0.5, 0.4292], ["Si", 0.0, 0.8333, 0.4292], ["Si", 0.0, 0.3333, 0.4292], ["C", 1.0, 0.5, 0.4158], ["C", 0.1667, 0.8333, 0.4158], ["C", 0.0, 0.0, 0.4158], ["C", 0.1667, 0.3333, 0.4158], ["C", 0.3333, 0.6667, 0.4158], ["C", 0.3333, 0.1667, 0.4158], ["C", 0.5, 0.5, 0.4158], ["C", 0.6667, 0.8333, 0.4158], ["C", 0.5, 1.0, 0.4158], ["C", 0.6667, 0.3333, 0.4158], ["C", 0.8333, 0.6667, 0.4158], ["C", 0.8333, 0.1667, 0.4158], ["Si", 1.0, 0.5, 0.3748], ["Si", 0.1667, 0.8333, 0.3748], ["Si", 0.0, 0.0, 0.3748], ["Si", 0.1667, 0.3333, 0.3748], ["Si", 0.3333, 0.6667, 0.3748], ["Si", 0.3333, 0.1667, 0.3748], ["Si", 0.5, 0.5, 0.3748], ["Si", 0.6667, 0.8333, 0.3748], ["Si", 0.5, 1.0, 0.3748], ["Si", 0.6667, 0.3333, 0.3748], ["Si", 0.8333, 0.6667, 0.3748], ["Si", 0.8333, 0.1667, 0.3748], ["C", 0.1667, 0.6667, 0.3612], ["C", 0.3333, 0.0, 0.3612], ["C", 0.1667, 0.1667, 0.3612], ["C", 0.3333, 0.5, 0.3612], ["C", 0.5, 0.8333, 0.3612], ["C", 0.5, 0.3333, 0.3612], ["C", 0.6667, 0.6667, 0.3612], ["C", 0.8333, 0.0, 0.3612], ["C", 0.6667, 0.1667, 0.3612], ["C", 0.8333, 0.5, 0.3612], ["C", 0.0, 0.8333, 0.3612], ["C", 0.0, 0.3333, 0.3612], ["H", 0.1667, 0.6667, 0.338], ["H", 0.3333, 0.0, 0.338], ["H", 0.1667, 0.1667, 0.338], ["H", 0.3333, 0.5, 0.338], ["H", 0.5, 0.8333, 0.338], ["H", 0.5, 0.3333, 0.338], ["H", 0.6667, 0.6667, 0.338], ["H", 0.8333, 0.0, 0.338], ["H", 0.6667, 0.1667, 0.338], ["H", 0.8333, 0.5, 0.338], ["H", 0.0, 0.8333, 0.338], ["H", 0.0, 0.3333, 0.338], ["Si", 0.0013, 0.4982, 0.0], ["Si", 0.1653, 0.8315, 0.9999], ["Si", 0.0017, 0.0009, 0.9992], ["Si", 0.165, 0.3332, 0.9992], ["Si", 0.3295, 0.6668, 0.0002], ["Si", 0.3319, 0.163, 0.9994], ["Si", 0.4977, 0.5055, 0.9972], ["Si", 0.6646, 0.8335, 0.9988], ["Si", 0.4993, 0.0008, 0.9993], ["Si", 0.666, 0.334, 0.0073], ["Si", 0.834, 0.6684, 0.9991], ["Si", 0.8349, 0.1676, 1.0], ["C", 0.1634, 0.6655, 0.0141], ["C", 0.3331, 0.9987, 0.0135], ["C", 0.1673, 0.167, 0.0131], ["C", 0.3316, 0.4996, 0.0132], ["C", 0.5001, 0.8349, 0.0132], ["C", 0.4987, 0.3355, 0.012], ["C", 0.6666, 0.6675, 0.0124], ["C", 0.833, 0.9997, 0.0127], ["C", 0.667, 0.1667, 0.0137], ["C", 0.8341, 0.5013, 0.0132], ["C", 0.9994, 0.8337, 0.0133], ["C", 0.9993, 0.3326, 0.0138], ["Si", 0.1663, 0.6664, 0.0546], ["Si", 0.3327, 0.9991, 0.0543], ["Si", 0.1664, 0.1664, 0.0541], ["Si", 0.3331, 0.5, 0.054], ["Si", 0.4999, 0.8333, 0.0541], ["Si", 0.499, 0.3341, 0.0546], ["Si", 0.6664, 0.6673, 0.0538], ["Si", 0.8335, 0.9997, 0.054], ["Si", 0.6667, 0.166, 0.0552], ["Si", 0.8342, 0.5011, 0.0551], ["Si", 0.9999, 0.8339, 0.0542], ["Si", 0.0006, 0.3333, 0.0545], ["C", 0.1667, 0.5, 0.0679], ["C", 0.3333, 0.8333, 0.0679], ["C", 0.1667, 1.0, 0.0679], ["C", 0.3333, 0.3333, 0.0679], ["C", 0.5, 0.6667, 0.0679], ["C", 0.5, 0.1667, 0.0679], ["C", 0.6667, 0.5, 0.0679], ["C", 0.8333, 0.8333, 0.0679], ["C", 0.6667, 1.0, 0.0679], ["C", 0.8333, 0.3333, 0.0679], ["C", 0.0, 0.6667, 0.0679], ["C", 0.0, 0.1667, 0.0679], ["Si", 0.1667, 0.5, 0.1089], ["Si", 0.3333, 0.8333, 0.1089], ["Si", 0.1667, 1.0, 0.1089], ["Si", 0.3333, 0.3333, 0.1089], ["Si", 0.5, 0.6667, 0.1089], ["Si", 0.5, 0.1667, 0.1089], ["Si", 0.6667, 0.5, 0.1089], ["Si", 0.8333, 0.8333, 0.1089], ["Si", 0.6667, 1.0, 0.1089], ["Si", 0.8333, 0.3333, 0.1089], ["Si", 0.0, 0.6667, 0.1089], ["Si", 0.0, 0.1667, 0.1089], ["C", 0.1667, 0.6667, 0.1225], ["C", 0.3333, 0.0, 0.1225], ["C", 0.1667, 0.1667, 0.1225], ["C", 0.3333, 0.5, 0.1225], ["C", 0.5, 0.8333, 0.1225], ["C", 0.5, 0.3333, 0.1225], ["C", 0.6667, 0.6667, 0.1225], ["C", 0.8333, 0.0, 0.1225], ["C", 0.6667, 0.1667, 0.1225], ["C", 0.8333, 0.5, 0.1225], ["C", 0.0, 0.8333, 0.1225], ["C", 0.0, 0.3333, 0.1225], ["Si", 0.1667, 0.6667, 0.1633], ["Si", 0.3333, 0.0, 0.1633], ["Si", 0.1667, 0.1667, 0.1633], ["Si", 0.3333, 0.5, 0.1633], ["Si", 0.5, 0.8333, 0.1633], ["Si", 0.5, 0.3333, 0.1633], ["Si", 0.6667, 0.6667, 0.1633], ["Si", 0.8333, 0.0, 0.1633], ["Si", 0.6667, 0.1667, 0.1633], ["Si", 0.8333, 0.5, 0.1633], ["Si", 0.0, 0.8333, 0.1633], ["Si", 0.0, 0.3333, 0.1633], ["C", 1.0, 0.5, 0.1768], ["C", 0.1667, 0.8333, 0.1768], ["C", 0.0, 0.0, 0.1768], ["C", 0.1667, 0.3333, 0.1768], ["C", 0.3333, 0.6667, 0.1768], ["C", 0.3333, 0.1667, 0.1768], ["C", 0.5, 0.5, 0.1768], ["C", 0.6667, 0.8333, 0.1768], ["C", 0.5, 1.0, 0.1768], ["C", 0.6667, 0.3333, 0.1768], ["C", 0.8333, 0.6667, 0.1768], ["C", 0.8333, 0.1667, 0.1768], ["Si", 1.0, 0.5, 0.2178], ["Si", 0.1667, 0.8333, 0.2178], ["Si", 0.0, 0.0, 0.2178], ["Si", 0.1667, 0.3333, 0.2178], ["Si", 0.3333, 0.6667, 0.2178], ["Si", 0.3333, 0.1667, 0.2178], ["Si", 0.5, 0.5, 0.2178], ["Si", 0.6667, 0.8333, 0.2178], ["Si", 0.5, 1.0, 0.2178], ["Si", 0.6667, 0.3333, 0.2178], ["Si", 0.8333, 0.6667, 0.2178], ["Si", 0.8333, 0.1667, 0.2178], ["C", 0.1667, 0.6667, 0.2314], ["C", 0.3333, 0.0, 0.2314], ["C", 0.1667, 0.1667, 0.2314], ["C", 0.3333, 0.5, 0.2314], ["C", 0.5, 0.8333, 0.2314], ["C", 0.5, 0.3333, 0.2314], ["C", 0.6667, 0.6667, 0.2314], ["C", 0.8333, 0.0, 0.2314], ["C", 0.6667, 0.1667, 0.2314], ["C", 0.8333, 0.5, 0.2314], ["C", 0.0, 0.8333, 0.2314], ["C", 0.0, 0.3333, 0.2314], ["H", 0.1667, 0.6667, 0.2546], ["H", 0.3333, 0.0, 0.2546], ["H", 0.1667, 0.1667, 0.2546], ["H", 0.3333, 0.5, 0.2546], ["H", 0.5, 0.8333, 0.2546], ["H", 0.5, 0.3333, 0.2546], ["H", 0.6667, 0.6667, 0.2546], ["H", 0.8333, 0.0, 0.2546], ["H", 0.6667, 0.1667, 0.2546], ["H", 0.8333, 0.5, 0.2546], ["H", 0.0, 0.8333, 0.2546], ["H", 0.0, 0.3333, 0.2546], ["O", 0.9936, 0.4904, 0.9649], ["O", 0.2118, 0.0758, 0.7891], ["Sc", 0.1974, 0.7486, 0.8235], ["Sc", 0.0154, 0.8443, 0.6561], ["O", 0.545, 0.7456, 0.7895], ["O", 0.3673, 0.8858, 0.6831], ["Sc", 0.3382, 0.0408, 0.6999], ["Zr", 0.6856, 0.3856, 0.7165], ["Sc", 0.4495, 0.655, 0.938], ["Sc", 0.8623, 0.5003, 0.6547], ["Sc", 0.1109, 0.9001, 0.8843], ["O", 0.1477, 0.3205, 0.9639], ["Sc", 0.4898, 0.8109, 0.7021], ["O", 0.6842, 0.5027, 0.6762], ["O", 0.2238, 0.5778, 0.6824], ["O", 0.6637, 0.8347, 0.9627], ["O", 0.1888, 0.7819, 0.9092], ["O", 0.9871, 0.2284, 0.7968], ["O", 0.1638, 0.8249, 0.9646], ["O", 0.541, 0.2463, 0.7817], ["O", 0.6931, 0.5473, 0.7899], ["Sc", 0.845, 0.833, 0.9384], ["O", 0.0506, 0.0379, 0.8637], ["O", 0.2152, 0.1939, 0.7279], ["Sc", 0.1645, 0.1877, 0.6562], ["Sc", 0.0742, 0.5781, 0.7142], ["Sc", 0.1249, 0.3839, 0.7752], ["O", 0.0048, 0.0008, 0.9631], ["O", 0.24, 0.0506, 0.9129], ["O", 0.7407, 0.7511, 0.7511], ["O", 0.8519, 0.8485, 0.6771], ["O", 0.3363, 0.1888, 0.629], ["O", 0.4922, 0.5183, 0.9626], ["Sc", 0.5525, 0.0847, 0.7641], ["Sc", 0.182, 0.1657, 0.9387], ["Sc", 0.2245, 0.731, 0.6555], ["O", 0.5101, 0.5128, 0.6285], ["O", 0.03, 0.6787, 0.6764], ["O", 0.372, 0.8903, 0.7893], ["Sc", 0.6407, 0.1431, 0.6568], ["Zr", 0.9022, 0.085, 0.8796], ["Sc", 0.3063, 0.7152, 0.885], ["O", 0.1066, 0.6198, 0.8572], ["O", 0.6899, 0.8378, 0.6282], ["O", 0.075, 0.3944, 0.731], ["O", 0.0489, 0.7452, 0.7924], ["O", 0.0321, 0.8677, 0.7401], ["O", 0.8436, 0.6721, 0.6289], ["Sc", 0.5584, 0.58, 0.7654], ["Zr", 0.3576, 0.7191, 0.7661], ["O", 0.8146, 0.1577, 0.629], ["O", 0.7755, 0.9236, 0.91], ["Sc", 0.7242, 0.9228, 0.762], ["O", 0.0083, 0.013, 0.6287], ["O", 0.7963, 0.1814, 0.9093], ["O", 0.8272, 0.1682, 0.9647], ["O", 0.1815, 0.347, 0.6283], ["Zr", 0.9717, 0.3185, 0.9339], ["Sc", 0.8292, 0.0087, 0.6565], ["O", 0.678, 0.0473, 0.7927], ["Sc", 0.0237, 0.0188, 0.7169], ["O", 0.3909, 0.7865, 0.8455], ["O", 0.552, 0.9098, 0.7412], ["O", 0.2014, 0.5818, 0.7924], ["Sc", 0.3086, 0.41, 0.7203], ["Sc", 0.8319, 0.1956, 0.8222], ["Sc", 0.3561, 0.2303, 0.7636], ["O", 0.3323, 0.6732, 0.6266], ["O", 0.4172, 0.2798, 0.8327], ["O", 0.7783, 0.353, 0.8348], ["O", 0.6894, 0.0252, 0.6833], ["Sc", 0.6641, 0.0059, 0.9331], ["Sc", 0.1931, 0.9019, 0.7667], ["O", 0.706, 0.2237, 0.734], ["O", 0.5105, 0.0162, 0.9643], ["O", 0.9349, 0.7658, 0.91], ["O", 0.8314, 0.3515, 0.6843], ["Sc", 0.6812, 0.6802, 0.6577], ["O", 0.9646, 0.477, 0.9102], ["O", 0.7439, 0.0053, 0.8466], ["O", 0.3341, 0.5721, 0.9047], ["O", 0.2174, 0.7374, 0.738], ["O", 0.058, 0.2124, 0.9127], ["O", 0.325, 0.4074, 0.7681], ["O", 0.1582, 0.0147, 0.6799], ["O", 0.3378, 0.3589, 0.6767], ["Sc", 0.8809, 0.6825, 0.7649], ["O", 0.6708, 0.3351, 0.6291], ["O", 0.881, 0.0626, 0.7362], ["O", 0.165, 0.8419, 0.6272], ["O", 0.216, 0.9251, 0.8462], ["O", 0.0165, 0.5205, 0.6276], ["Sc", 0.8734, 0.2137, 0.7121], ["O", 0.5209, 0.4121, 0.7327], ["Sc", 0.9358, 0.4383, 0.8668], ["Sc", 0.5017, 0.3434, 0.6548], ["Sc", 0.2264, 0.1077, 0.8319], ["O", 0.521, 0.2085, 0.6832], ["O", 0.4197, 0.6283, 0.7326], ["Sc", 0.6123, 0.3685, 0.8161], ["O", 0.3224, 0.6707, 0.9656], ["O", 0.9972, 0.1581, 0.6816], ["O", 0.8461, 0.6696, 0.9639], ["O", 0.3313, 0.1556, 0.9646], ["O", 0.8733, 0.542, 0.733], ["O", 0.5166, 0.6785, 0.6759], ["O", 0.9659, 0.276, 0.8581], ["Sc", 0.012, 0.657, 0.9347], ["Sc", 0.3295, 0.946, 0.9358], ["O", 0.4684, 0.8732, 0.9158], ["Sc", 0.5636, 0.8822, 0.8229], ["Sc", 0.3364, 0.5276, 0.6546], ["O", 0.5037, 0.0115, 0.628], ["O", 0.3721, 0.0604, 0.7414]]}, "structure_after_r2scan": {"lattice_angstrom": [[9.228, 5.328, 0.0], [-9.228, 5.328, 0.0], [0.0, 0.0, 46.245]], "sites_fractional": [["Si", 0.005, 0.5036, 0.5928], ["Si", 0.1677, 0.8359, 0.5917], ["Si", 0.0012, 0.0023, 0.5922], ["Si", 0.168, 0.3352, 0.5929], ["Si", 0.3348, 0.6691, 0.5915], ["Si", 0.3337, 0.1683, 0.5931], ["Si", 0.5021, 0.5027, 0.5925], ["Si", 0.6697, 0.8341, 0.5934], ["Si", 0.5001, 0.0009, 0.593], ["Si", 0.6683, 0.3327, 0.5924], ["Si", 0.8346, 0.667, 0.5928], ["Si", 0.8315, 0.1668, 0.5931], ["C", 0.1688, 0.6696, 0.5784], ["C", 0.3342, 0.0024, 0.5792], ["C", 0.1677, 0.1682, 0.5792], ["C", 0.335, 0.5012, 0.5791], ["C", 0.503, 0.835, 0.5795], ["C", 0.5018, 0.335, 0.5797], ["C", 0.6685, 0.6674, 0.5793], ["C", 0.8345, 0.0016, 0.5793], ["C", 0.6669, 0.1675, 0.5788], ["C", 0.835, 0.5006, 0.5796], ["C", 0.9996, 0.8345, 0.5791], ["C", 0.0005, 0.334, 0.5799], ["Si", 0.167, 0.6671, 0.5379], ["Si", 0.3335, 0.0006, 0.5383], ["Si", 0.1667, 0.1668, 0.5383], ["Si", 0.3336, 0.5, 0.5382], ["Si", 0.5008, 0.8338, 0.5385], ["Si", 0.5003, 0.3334, 0.5384], ["Si", 0.6669, 0.6667, 0.5383], ["Si", 0.8334, 0.0003, 0.5384], ["Si", 0.6667, 0.1667, 0.5382], ["Si", 0.8335, 0.4999, 0.5384], ["Si", 0.9995, 0.8334, 0.5382], ["Si", 0.9999, 0.3332, 0.5386], ["C", 0.1667, 0.5, 0.5246], ["C", 0.3333, 0.8333, 0.5246], ["C", 0.1667, 1.0, 0.5246], ["C", 0.3333, 0.3333, 0.5246], ["C", 0.5, 0.6667, 0.5246], ["C", 0.5, 0.1667, 0.5246], ["C", 0.6667, 0.5, 0.5246], ["C", 0.8333, 0.8333, 0.5246], ["C", 0.6667, 1.0, 0.5246], ["C", 0.8333, 0.3333, 0.5246], ["C", 0.0, 0.6667, 0.5246], ["C", 0.0, 0.1667, 0.5246], ["Si", 0.1667, 0.5, 0.4837], ["Si", 0.3333, 0.8333, 0.4837], ["Si", 0.1667, 1.0, 0.4837], ["Si", 0.3333, 0.3333, 0.4837], ["Si", 0.5, 0.6667, 0.4837], ["Si", 0.5, 0.1667, 0.4837], ["Si", 0.6667, 0.5, 0.4837], ["Si", 0.8333, 0.8333, 0.4837], ["Si", 0.6667, 1.0, 0.4837], ["Si", 0.8333, 0.3333, 0.4837], ["Si", 0.0, 0.6667, 0.4837], ["Si", 0.0, 0.1667, 0.4837], ["C", 0.1667, 0.6667, 0.4701], ["C", 0.3333, 0.0, 0.4701], ["C", 0.1667, 0.1667, 0.4701], ["C", 0.3333, 0.5, 0.4701], ["C", 0.5, 0.8333, 0.4701], ["C", 0.5, 0.3333, 0.4701], ["C", 0.6667, 0.6667, 0.4701], ["C", 0.8333, 0.0, 0.4701], ["C", 0.6667, 0.1667, 0.4701], ["C", 0.8333, 0.5, 0.4701], ["C", 0.0, 0.8333, 0.4701], ["C", 0.0, 0.3333, 0.4701], ["Si", 0.1667, 0.6667, 0.4292], ["Si", 0.3333, 0.0, 0.4292], ["Si", 0.1667, 0.1667, 0.4292], ["Si", 0.3333, 0.5, 0.4292], ["Si", 0.5, 0.8333, 0.4292], ["Si", 0.5, 0.3333, 0.4292], ["Si", 0.6667, 0.6667, 0.4292], ["Si", 0.8333, 0.0, 0.4292], ["Si", 0.6667, 0.1667, 0.4292], ["Si", 0.8333, 0.5, 0.4292], ["Si", 0.0, 0.8333, 0.4292], ["Si", 0.0, 0.3333, 0.4292], ["C", 1.0, 0.5, 0.4158], ["C", 0.1667, 0.8333, 0.4158], ["C", 0.0, 0.0, 0.4158], ["C", 0.1667, 0.3333, 0.4158], ["C", 0.3333, 0.6667, 0.4158], ["C", 0.3333, 0.1667, 0.4158], ["C", 0.5, 0.5, 0.4158], ["C", 0.6667, 0.8333, 0.4158], ["C", 0.5, 1.0, 0.4158], ["C", 0.6667, 0.3333, 0.4158], ["C", 0.8333, 0.6667, 0.4158], ["C", 0.8333, 0.1667, 0.4158], ["Si", 1.0, 0.5, 0.3748], ["Si", 0.1667, 0.8333, 0.3748], ["Si", 0.0, 0.0, 0.3748], ["Si", 0.1667, 0.3333, 0.3748], ["Si", 0.3333, 0.6667, 0.3748], ["Si", 0.3333, 0.1667, 0.3748], ["Si", 0.5, 0.5, 0.3748], ["Si", 0.6667, 0.8333, 0.3748], ["Si", 0.5, 1.0, 0.3748], ["Si", 0.6667, 0.3333, 0.3748], ["Si", 0.8333, 0.6667, 0.3748], ["Si", 0.8333, 0.1667, 0.3748], ["C", 0.1667, 0.6667, 0.3612], ["C", 0.3333, 0.0, 0.3612], ["C", 0.1667, 0.1667, 0.3612], ["C", 0.3333, 0.5, 0.3612], ["C", 0.5, 0.8333, 0.3612], ["C", 0.5, 0.3333, 0.3612], ["C", 0.6667, 0.6667, 0.3612], ["C", 0.8333, 0.0, 0.3612], ["C", 0.6667, 0.1667, 0.3612], ["C", 0.8333, 0.5, 0.3612], ["C", 0.0, 0.8333, 0.3612], ["C", 0.0, 0.3333, 0.3612], ["H", 0.1667, 0.6667, 0.338], ["H", 0.3333, 0.0, 0.338], ["H", 0.1667, 0.1667, 0.338], ["H", 0.3333, 0.5, 0.338], ["H", 0.5, 0.8333, 0.338], ["H", 0.5, 0.3333, 0.338], ["H", 0.6667, 0.6667, 0.338], ["H", 0.8333, 0.0, 0.338], ["H", 0.6667, 0.1667, 0.338], ["H", 0.8333, 0.5, 0.338], ["H", 0.0, 0.8333, 0.338], ["H", 0.0, 0.3333, 0.338], ["Si", 0.9995, 0.4947, 0.0002], ["Si", 0.1631, 0.8283, 0.9999], ["Si", 0.0001, 0.9979, 0.9994], ["Si", 0.1635, 0.33, 0.999], ["Si", 0.3281, 0.6646, 0.0001], ["Si", 0.3312, 0.162, 0.9994], ["Si", 0.497, 0.5036, 0.9974], ["Si", 0.6633, 0.8308, 0.9991], ["Si", 0.4973, 0.998, 0.9992], ["Si", 0.6647, 0.332, 0.0072], ["Si", 0.8322, 0.6647, 0.9997], ["Si", 0.833, 0.1647, 1.0], ["C", 0.1622, 0.6631, 0.0141], ["C", 0.3315, 0.9965, 0.0133], ["C", 0.1659, 0.1647, 0.0132], ["C", 0.33, 0.4974, 0.013], ["C", 0.4987, 0.8326, 0.0132], ["C", 0.4978, 0.3341, 0.0123], ["C", 0.6655, 0.6653, 0.0128], ["C", 0.8319, 0.9975, 0.0128], ["C", 0.6651, 0.1645, 0.0135], ["C", 0.833, 0.4985, 0.0136], ["C", 0.9982, 0.8313, 0.0135], ["C", 0.998, 0.3296, 0.0138], ["Si", 0.1661, 0.6659, 0.0544], ["Si", 0.3323, 0.9985, 0.0541], ["Si", 0.1661, 0.1659, 0.054], ["Si", 0.3327, 0.4996, 0.0538], ["Si", 0.4995, 0.8329, 0.054], ["Si", 0.499, 0.3339, 0.0546], ["Si", 0.6662, 0.6669, 0.0538], ["Si", 0.8335, 0.9994, 0.0539], ["Si", 0.6664, 0.1657, 0.0551], ["Si", 0.8339, 0.5004, 0.0551], ["Si", 0.9997, 0.8335, 0.0541], ["Si", 0.0005, 0.3327, 0.0543], ["C", 0.1667, 0.5, 0.0679], ["C", 0.3333, 0.8333, 0.0679], ["C", 0.1667, 1.0, 0.0679], ["C", 0.3333, 0.3333, 0.0679], ["C", 0.5, 0.6667, 0.0679], ["C", 0.5, 0.1667, 0.0679], ["C", 0.6667, 0.5, 0.0679], ["C", 0.8333, 0.8333, 0.0679], ["C", 0.6667, 1.0, 0.0679], ["C", 0.8333, 0.3333, 0.0679], ["C", 0.0, 0.6667, 0.0679], ["C", 0.0, 0.1667, 0.0679], ["Si", 0.1667, 0.5, 0.1089], ["Si", 0.3333, 0.8333, 0.1089], ["Si", 0.1667, 1.0, 0.1089], ["Si", 0.3333, 0.3333, 0.1089], ["Si", 0.5, 0.6667, 0.1089], ["Si", 0.5, 0.1667, 0.1089], ["Si", 0.6667, 0.5, 0.1089], ["Si", 0.8333, 0.8333, 0.1089], ["Si", 0.6667, 1.0, 0.1089], ["Si", 0.8333, 0.3333, 0.1089], ["Si", 0.0, 0.6667, 0.1089], ["Si", 0.0, 0.1667, 0.1089], ["C", 0.1667, 0.6667, 0.1225], ["C", 0.3333, 0.0, 0.1225], ["C", 0.1667, 0.1667, 0.1225], ["C", 0.3333, 0.5, 0.1225], ["C", 0.5, 0.8333, 0.1225], ["C", 0.5, 0.3333, 0.1225], ["C", 0.6667, 0.6667, 0.1225], ["C", 0.8333, 0.0, 0.1225], ["C", 0.6667, 0.1667, 0.1225], ["C", 0.8333, 0.5, 0.1225], ["C", 0.0, 0.8333, 0.1225], ["C", 0.0, 0.3333, 0.1225], ["Si", 0.1667, 0.6667, 0.1633], ["Si", 0.3333, 0.0, 0.1633], ["Si", 0.1667, 0.1667, 0.1633], ["Si", 0.3333, 0.5, 0.1633], ["Si", 0.5, 0.8333, 0.1633], ["Si", 0.5, 0.3333, 0.1633], ["Si", 0.6667, 0.6667, 0.1633], ["Si", 0.8333, 0.0, 0.1633], ["Si", 0.6667, 0.1667, 0.1633], ["Si", 0.8333, 0.5, 0.1633], ["Si", 0.0, 0.8333, 0.1633], ["Si", 0.0, 0.3333, 0.1633], ["C", 1.0, 0.5, 0.1768], ["C", 0.1667, 0.8333, 0.1768], ["C", 0.0, 0.0, 0.1768], ["C", 0.1667, 0.3333, 0.1768], ["C", 0.3333, 0.6667, 0.1768], ["C", 0.3333, 0.1667, 0.1768], ["C", 0.5, 0.5, 0.1768], ["C", 0.6667, 0.8333, 0.1768], ["C", 0.5, 1.0, 0.1768], ["C", 0.6667, 0.3333, 0.1768], ["C", 0.8333, 0.6667, 0.1768], ["C", 0.8333, 0.1667, 0.1768], ["Si", 1.0, 0.5, 0.2178], ["Si", 0.1667, 0.8333, 0.2178], ["Si", 0.0, 0.0, 0.2178], ["Si", 0.1667, 0.3333, 0.2178], ["Si", 0.3333, 0.6667, 0.2178], ["Si", 0.3333, 0.1667, 0.2178], ["Si", 0.5, 0.5, 0.2178], ["Si", 0.6667, 0.8333, 0.2178], ["Si", 0.5, 1.0, 0.2178], ["Si", 0.6667, 0.3333, 0.2178], ["Si", 0.8333, 0.6667, 0.2178], ["Si", 0.8333, 0.1667, 0.2178], ["C", 0.1667, 0.6667, 0.2314], ["C", 0.3333, 0.0, 0.2314], ["C", 0.1667, 0.1667, 0.2314], ["C", 0.3333, 0.5, 0.2314], ["C", 0.5, 0.8333, 0.2314], ["C", 0.5, 0.3333, 0.2314], ["C", 0.6667, 0.6667, 0.2314], ["C", 0.8333, 0.0, 0.2314], ["C", 0.6667, 0.1667, 0.2314], ["C", 0.8333, 0.5, 0.2314], ["C", 0.0, 0.8333, 0.2314], ["C", 0.0, 0.3333, 0.2314], ["H", 0.1667, 0.6667, 0.2546], ["H", 0.3333, 0.0, 0.2546], ["H", 0.1667, 0.1667, 0.2546], ["H", 0.3333, 0.5, 0.2546], ["H", 0.5, 0.8333, 0.2546], ["H", 0.5, 0.3333, 0.2546], ["H", 0.6667, 0.6667, 0.2546], ["H", 0.8333, 0.0, 0.2546], ["H", 0.6667, 0.1667, 0.2546], ["H", 0.8333, 0.5, 0.2546], ["H", 0.0, 0.8333, 0.2546], ["H", 0.0, 0.3333, 0.2546], ["O", 0.9894, 0.4823, 0.9651], ["O", 0.1972, 0.0405, 0.7894], ["Sc", 0.1839, 0.7238, 0.8239], ["Sc", 0.0087, 0.8339, 0.6555], ["O", 0.5305, 0.7154, 0.7906], ["O", 0.351, 0.8686, 0.6827], ["Sc", 0.3337, 0.0291, 0.6992], ["Zr", 0.6785, 0.3664, 0.716], ["Sc", 0.4452, 0.6488, 0.9379], ["Sc", 0.856, 0.4939, 0.6548], ["Sc", 0.1029, 0.883, 0.8851], ["O", 0.1446, 0.3133, 0.9638], ["Sc", 0.4212, 0.7489, 0.7054], ["O", 0.6776, 0.4938, 0.6765], ["O", 0.2209, 0.5702, 0.6831], ["O", 0.6627, 0.8304, 0.9631], ["O", 0.1817, 0.7643, 0.9094], ["O", 0.9747, 0.1998, 0.7962], ["O", 0.1586, 0.8184, 0.9645], ["O", 0.5288, 0.214, 0.7826], ["O", 0.6795, 0.518, 0.7912], ["Sc", 0.8418, 0.824, 0.9393], ["O", 0.0415, 0.018, 0.8643], ["O", 0.2079, 0.1643, 0.728], ["Sc", 0.161, 0.1756, 0.6559], ["Sc", 0.0554, 0.5491, 0.7141], ["Sc", 0.1128, 0.3534, 0.7743], ["O", 0.002, 0.9941, 0.9633], ["O", 0.2342, 0.0338, 0.9137], ["O", 0.7238, 0.7203, 0.752], ["O", 0.8486, 0.842, 0.6776], ["O", 0.3343, 0.1817, 0.6287], ["O", 0.4927, 0.5171, 0.9628], ["Sc", 0.5422, 0.0574, 0.7629], ["Sc", 0.1801, 0.1556, 0.9385], ["Sc", 0.2117, 0.7171, 0.6547], ["O", 0.506, 0.5075, 0.6288], ["O", 0.0209, 0.6678, 0.6764], ["O", 0.357, 0.8608, 0.7897], ["Sc", 0.6415, 0.1391, 0.6555], ["Zr", 0.8946, 0.0689, 0.8797], ["Sc", 0.2911, 0.6901, 0.8848], ["O", 0.0934, 0.5932, 0.8574], ["O", 0.6854, 0.8314, 0.6286], ["O", 0.0566, 0.3704, 0.7313], ["O", 0.0376, 0.7164, 0.7919], ["O", 0.0186, 0.8403, 0.7398], ["O", 0.837, 0.6654, 0.6291], ["Sc", 0.5434, 0.5497, 0.7673], ["Zr", 0.3437, 0.6885, 0.7684], ["O", 0.8157, 0.1555, 0.6285], ["O", 0.7697, 0.9106, 0.9106], ["Sc", 0.7088, 0.8943, 0.7605], ["O", 0.005, 0.0057, 0.6285], ["O", 0.7935, 0.17, 0.909], ["O", 0.8236, 0.1617, 0.9646], ["O", 0.1779, 0.3385, 0.6284], ["Zr", 0.9704, 0.3081, 0.9342], ["Sc", 0.8284, 0.0047, 0.6559], ["O", 0.6663, 0.0179, 0.792], ["Sc", 0.0111, 0.9927, 0.716], ["O", 0.3793, 0.7625, 0.8455], ["O", 0.5322, 0.8744, 0.7406], ["O", 0.185, 0.5488, 0.793], ["Sc", 0.3113, 0.3778, 0.7208], ["Sc", 0.8201, 0.1699, 0.8216], ["Sc", 0.3432, 0.1969, 0.7651], ["O", 0.3282, 0.6641, 0.6269], ["O", 0.4018, 0.2504, 0.8329], ["O", 0.7629, 0.323, 0.8354], ["O", 0.7045, 0.0402, 0.6822], ["Sc", 0.6604, 0.996, 0.9333], ["Sc", 0.1805, 0.871, 0.7655], ["O", 0.6923, 0.2012, 0.7334], ["O", 0.5067, 0.0089, 0.964], ["O", 0.929, 0.7533, 0.9109], ["O", 0.8349, 0.3521, 0.6855], ["Sc", 0.6728, 0.6742, 0.659], ["O", 0.9604, 0.4637, 0.9104], ["O", 0.7343, 0.983, 0.8469], ["O", 0.3219, 0.5528, 0.906], ["O", 0.2177, 0.709, 0.7364], ["O", 0.052, 0.1972, 0.9128], ["O", 0.313, 0.3715, 0.7701], ["O", 0.1535, 0.0019, 0.6792], ["O", 0.334, 0.346, 0.6766], ["Sc", 0.8664, 0.6564, 0.7656], ["O", 0.6694, 0.3309, 0.6289], ["O", 0.868, 0.0361, 0.7355], ["O", 0.1609, 0.8354, 0.627], ["O", 0.2003, 0.8981, 0.8466], ["O", 0.0142, 0.5171, 0.6279], ["Sc", 0.8631, 0.1916, 0.7116], ["O", 0.5094, 0.3858, 0.733], ["Sc", 0.9209, 0.4113, 0.8672], ["Sc", 0.499, 0.335, 0.6543], ["Sc", 0.2109, 0.0802, 0.8319], ["O", 0.5179, 0.1987, 0.6827], ["O", 0.3979, 0.5875, 0.7352], ["Sc", 0.5975, 0.338, 0.8169], ["O", 0.3206, 0.6694, 0.9655], ["O", 0.998, 0.1473, 0.6819], ["O", 0.8423, 0.6617, 0.9645], ["O", 0.3319, 0.1583, 0.9648], ["O", 0.8626, 0.5198, 0.7343], ["O", 0.5048, 0.6657, 0.6775], ["O", 0.9569, 0.2545, 0.8572], ["Sc", 0.005, 0.6435, 0.9352], ["Sc", 0.3248, 0.9278, 0.9356], ["O", 0.4632, 0.8544, 0.9161], ["Sc", 0.5537, 0.8572, 0.8231], ["Sc", 0.3304, 0.516, 0.6545], ["O", 0.5006, 0.0053, 0.6278], ["O", 0.3603, 0.0313, 0.7413]]}, "definitions": "The barrier for holes is the channel's valence edge less the insulator's, and that for electrons is the insulator's conduction edge less the channel's. By our own rule, the glass's valence edge passes over one filled level for every 20 anions, which in oxides usually puts it 0.2 to 0.7 eV under the highest, and with nitrogen can put it further. Its conduction edge passes over up to as many empty levels that are spread over fewer than ten atoms.", "run_times": ["r²SCAN and HSE06 on the channel's crystal (8 atoms): 8 s on 16 vCPUs (Intel Xeon).", "melt, quench and vibrations of the glass with PET-MAD, 6 runs (102 atoms): 2,577 to 2,705 s each on 4 vCPUs (AMD EPYC).", "r²SCAN relaxation of the glass in the DFT code, 6 runs (102 atoms): 102 to 229 s each on 16 vCPUs (AMD EPYC, Intel Xeon).", "levels of the glass in the DFT code, once with HSE06 and twice with dielectric-dependent PBE0, 6 runs (102 atoms): 208 to 728 s each on 16 vCPUs (AMD EPYC, Intel Xeon).", "melt and quench of the insulator on the channel with PET-MAD, 10 runs (282 atoms): 1,263 to 1,778 s each on 16 vCPUs (AMD EPYC).", "r²SCAN relaxation of the stack in the DFT code, 10 runs (378 atoms): 177 to 737 s each on 16 vCPUs (AMD EPYC, Intel Xeon)."]}